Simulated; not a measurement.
{"formula": "Zr3Rh2PdIn2Al", "space_group": "Amm2", "property": "Bader charges", "method": {"name": "r²SCAN, with Bader's analysis of the density", "program": "our DFT code", "known_error": "In our tests on over 100 crystals, our DFT code's and VASP's mean charges of an element differed by 0.01 e in the median, and by about 0.3 e at most, in perchlorates, where our DFT code's match a calculation with all the electrons."}, "notes": ["A Bader charge is not an oxidation state: in a salt it's usually smaller, and in an alloy it also counts how the atoms share the space.", "Our own script averages the atoms' charges, and gives any maximum of the density on a bond between two like atoms of a non-metal or metalloid to those atoms.", "Electrons between the atoms, as in an electride, count as an atom's unless the density has a maximum there."], "structure": {"cell": {"a": 3.416, "b": 13.106, "c": 7.436}, "sites": [["Zr", "2a", 0, 0, 0], ["Zr", "4d", 0, 0.1957, 0.378], ["Rh", "4e", 0.5, 0.1613, 0.0993], ["Pd", "2a", 0, 0, 0.566], ["In", "4e", 0.5, 0.1342, 0.7234], ["Al", "2b", 0.5, 0, 0.319]], "relaxed_in": "r²SCAN", "starting_structure": "a calculated one from the Open Quantum Materials Database"}, "values": {"mean_charges_e": {"Zr": 1.58, "Rh": -1.96, "Pd": -1.79, "In": -0.17, "Al": 1.33}, "mean_basin_volumes_Å3": {"Zr": 14.6, "Rh": 24.4, "Pd": 23.1, "In": 20.6, "Al": 9.5}}, "ground_state": {"method": "r²SCAN", "program": "our DFT code", "energy_above_hull_meV_per_atom": 3, "magnetic_order": "none"}, "run_times": {"this_property": ["Our DFT code, r²SCAN single point with Bader charges (9 atoms, 540 k-points): 34 s on 4 vCPUs (AMD EPYC)."]}}